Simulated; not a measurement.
{"formula": "Pt4Zn5Ga2", "space_group": "P2/m", "property": "electric field gradients and quadrupole couplings", "method": {"name": "r²SCAN", "program": "dft", "known_error": "These runs use's own PAW data, which differ from the ground state's."}, "notes": ["The gradients are for atoms at rest. Vzz is the tensor's principal value of largest size. A coupling is the size of eQVzz/h, for the isotope's tabulated quadrupole moment Q (Stone, IAEA, INDC(NDS)-0833, 2021). A site's number counts its element's sites in the structure's order.", "Spin–orbit coupling is left out, which can move the gradients at and beside Pt. In our tests it moved some heavy elements' by next to nothing, and Bi's in Bi₂Se₃ by over half."], "caution": "Some of these results are doubtful; see the notes after them.", "values": {"sites": {"Pt1": {"Vzz_1e21_V_per_m2": -16.8, "asymmetry": 0.27, "Vzz_axis": "along b (towards a neighbouring Pt)"}, "Pt2": {"Vzz_1e21_V_per_m2": -14.9, "asymmetry": 0.8, "Vzz_axis": "along b (towards a neighbouring Pt)"}, "Zn1": {"Vzz_1e21_V_per_m2": 12.0, "asymmetry": 0.71, "isotope": "67Zn", "quadrupole_coupling_size_MHz": 35.5, "highest_NQR_line_MHz": 9.86}, "Zn2": {"Vzz_1e21_V_per_m2": -4.19, "asymmetry": 0.92, "isotope": "67Zn", "quadrupole_coupling_size_MHz": 12.3, "highest_NQR_line_MHz": 3.31}, "Zn3": {"Vzz_1e21_V_per_m2": 10.8, "asymmetry": 0.66, "isotope": "67Zn", "quadrupole_coupling_size_MHz": 31.9, "highest_NQR_line_MHz": 8.92}, "Ga": {"Vzz_1e21_V_per_m2": 16.6, "asymmetry": 0.64, "isotope": "69Ga", "quadrupole_coupling_size_MHz": 68.5, "highest_NQR_line_MHz": 36.5}}}, "structure": {"cell": {"a": 8.251, "b": 2.749, "c": 8.438, "beta": 112.65}, "sites": [["Pt", "2m", 0.1797, 0, 0.6476], ["Pt", "2m", 0.2716, 0, 0.1904], ["Zn", "1b", 0, 0.5, 0], ["Zn", "2n", 0.1033, 0.5, 0.3557], ["Zn", "2n", 0.2895, 0.5, 0.9313], ["Ga", "2n", 0.4495, 0.5, 0.6725]], "relaxed_in": "r²SCAN", "starting_structure": "a calculated one from the Alexandria database"}, "ground_state": {"method": "r²SCAN", "program": "dft", "energy_above_hull_meV_per_atom": 91, "magnetic_order": "none"}, "notes_on_the_results": {"notes": ["By Löwdin's projections in the DFT code, Pt1's d orbitals hold 9.22 electrons, and dxy + dx²−y² − (dxz + dyz)/2 − dz² is +0.10, with z along the axis of Vzz; Pt2's d orbitals hold 9.22 electrons, and dxy + dx²−y² − (dxz + dyz)/2 − dz² is +0.11, with z along the axis of Vzz. These counts move charge from anions to cations, so they compare only between sites with like neighbours, and to about 0.03 electron. A positive imbalance makes Vzz more positive, but uneven p orbitals, which aren't counted, often outweigh it.", "The gradient at Pt1 and Pt2 is what is left of large parts that cancel.", "At Zn1, Zn2, Zn3 and Ga, a coarser mesh of k-points may change the gradient by up to a quarter, or by 0.04 × 10²¹ V/m² where it is small.", "We haven't compared a gradient at Pt1 and Pt2 with measurement, so the known error doesn't cover it.", "Where the asymmetry is near 1, Vzz's sign and axis say little.", "The remaining notes are on the crystal's structure and ground state.", "Started from a learned potential's guess instead, DFT relaxes the crystal into another form, with space group P2/m and 15.17 Å³ per atom, which is 6 meV per atom lower, and which the energy above the hull doesn't count."]}, "run_times": {"this_property": ["r²SCAN single point with electric field gradients (11 atoms, 1,056 k-points): 58 s on 4 vCPUs (Intel Xeon).", "r²SCAN single point with electric field gradients on a coarser k-mesh as a check (11 atoms, 540 k-points): 40 s on 4 vCPUs (Intel Xeon).", "r²SCAN single point (11 atoms, 540 k-points): 34 s on 16 vCPUs (AMD EPYC).", "Together these used 16 vCPU-minutes."]}}